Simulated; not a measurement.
{"series": "A free film of HfO2 with faces that come from the fluorite cube's {111}, 8 layers of cations thick, at its crystal's own lattice, with 4 × (O replaced by 2 F) on each face of the cell", "what_changes": "the phase and its face", "about": "These values are gathered from the members' own records, and the series may have further members that aren't given here. A pair of members is compared in the methods that have both. The methods disagree on it if two put it in opposite orders, each by more than any stated margin, and it's otherwise too close to tell if one is within that margin. Signs are counted likewise. A percentage is null where the mean size is within the margin. Agreement between methods doesn't show that they're right.", "quantities": [{"quantity": "the mean surface energy of its two faces, against free HF and H2O at 0 K, in J/m²", "methods_and_checks": ["Single points, in VASP unless another code is named, on r²SCAN+rVV10 structures that the learned potential PET-MAD searched, at 0 K with static nuclei. One-shot HSE06 is HSE06's energy and levels on r²SCAN+rVV10's orbitals, without self-consistency. It hasn't been checked against measurements. A search with twice the effort, from another seed, found a lower form, by over 0.02 J/m², in 3 of 34 films with an ending or moved ions that keep their phase. The largest gain was 0.09 J/m², or 8% of their mean surface energy. The records give the forms so found, but a film with no such start may have missed as much."], "members": [{"member": "monoclinic (P2₁/c), (-111)", "note": "It lies on another cut of the crystal than the one that breaks the fewest bonds, on which it ended higher or left its phase. Its cut leaves part of a rumpled layer on each face, so each of its layers here joins parts of two. Like films may lie on either cut, and a difference between them can be mainly due to that. The bare film that its change counts from lies on another cut of the crystal, so that change includes rearranging the film from one cut to the other. Its cut leaves two unlike faces.", "r²SCAN+rVV10": -1.057, "r²SCAN": -1.219, "PBEsol": -0.988, "LDA": -1.115, "one-shot HSE06": -1.046}, {"member": "monoclinic (P2₁/c), (111)", "note": "It was cut through a plane of cations, which left at least one face grooved or stepped, with its outer plane only partly filled. Its layers here are equal groups of cations in order of their heights as cut, and one may span two planes. It lies on another cut of the crystal than the one that breaks the fewest bonds, on which it ended higher or left its phase. Like films may lie on either cut, and a difference between them can be mainly due to that. The bare film that its change counts from lies on another cut of the crystal, so that change includes rearranging the film from one cut to the other. Its cut leaves two unlike faces.", "r²SCAN+rVV10": -0.809, "r²SCAN": -1.001, "PBEsol": -0.78, "LDA": -0.837, "one-shot HSE06": -0.889}, {"member": "polar orthorhombic (Pca2₁), (111)", "note": "Its faces have over 11 μC/cm² of uncancelled charge."}, {"member": "tetragonal (P4₂/nmc), (101)", "note": "A film that we count as having left this phase is 0.23 J/m² lower in r²SCAN+rVV10. Any faces with which it leaves its phase are passed over, so its faces needn't be those that it has at other thicknesses. It was cut through a plane of cations, which left at least one face grooved or stepped, with its outer plane only partly filled. Its layers here are equal groups of cations in order of their heights as cut, and one may span two planes. It lies on another cut of the crystal than the one that breaks the fewest bonds, on which it ended higher or left its phase. Like films may lie on either cut, and a difference between them can be mainly due to that. The bare film that its change counts from lies on another cut of the crystal, so that change includes rearranging the film from one cut to the other.", "r²SCAN+rVV10": -1.035, "r²SCAN": -1.234, "PBEsol": -1.0, "LDA": -1.111, "one-shot HSE06": -1.118}], "agreement": {"margin": 0.02, "all methods": {"on_each_member's_sign": {"agree": 3, "disagree": 0}, "on_each_pair's_order": {"agree": 2, "disagree": 1}}, "r²SCAN against r²SCAN+rVV10": {"on_each_member's_sign": {"agree": 3, "disagree": 0}, "on_each_pair's_order": {"agree": 2, "disagree": 0, "too_close_to_tell": 1}, "mean_difference": -0.184, "mean_absolute_difference_as_percent_of_the_mean_size": 19.1, "mean_absolute_difference_in_changes_between_members_as_percent_of_their_mean_size": 14.9}, "PBEsol against r²SCAN+rVV10": {"on_each_member's_sign": {"agree": 3, "disagree": 0}, "on_each_pair's_order": {"agree": 2, "disagree": 0, "too_close_to_tell": 1}, "mean_difference": 0.0443, "mean_absolute_difference_as_percent_of_the_mean_size": 4.6, "mean_absolute_difference_in_changes_between_members_as_percent_of_their_mean_size": 16.1}, "LDA against r²SCAN+rVV10": {"on_each_member's_sign": {"agree": 3, "disagree": 0}, "on_each_pair's_order": {"agree": 2, "disagree": 0, "too_close_to_tell": 1}, "mean_difference": -0.054, "mean_absolute_difference_as_percent_of_the_mean_size": 5.6, "mean_absolute_difference_in_changes_between_members_as_percent_of_their_mean_size": 19.4}, "one-shot HSE06 against r²SCAN+rVV10": {"on_each_member's_sign": {"agree": 3, "disagree": 0}, "on_each_pair's_order": {"agree": 2, "disagree": 1}, "mean_difference": -0.0507, "mean_absolute_difference_as_percent_of_the_mean_size": 6.0, "mean_absolute_difference_in_changes_between_members_as_percent_of_their_mean_size": 37.9}}}, {"quantity": "the film's energy over the compound's usual crystal, against free HF and H2O at 0 K, in meV per cation", "methods_and_checks": ["Single points, in VASP unless another code is named, on r²SCAN+rVV10 structures that the learned potential PET-MAD searched, at 0 K with static nuclei. One-shot HSE06 is HSE06's energy and levels on r²SCAN+rVV10's orbitals, without self-consistency. It hasn't been checked against measurements. A search with twice the effort, from another seed, found a lower form, by over 0.02 J/m², in 3 of 34 films with an ending or moved ions that keep their phase. The largest gain was 0.09 J/m², or 8% of their mean surface energy. The records give the forms so found, but a film with no such start may have missed as much."], "members": [{"member": "monoclinic (P2₁/c), (-111)", "note": "It lies on another cut of the crystal than the one that breaks the fewest bonds, on which it ended higher or left its phase. Its cut leaves part of a rumpled layer on each face, so each of its layers here joins parts of two. Like films may lie on either cut, and a difference between them can be mainly due to that. The bare film that its change counts from lies on another cut of the crystal, so that change includes rearranging the film from one cut to the other. Its cut leaves two unlike faces.", "r²SCAN+rVV10": -179.6, "r²SCAN": -207.1, "PBEsol": -167.9, "LDA": -189.5, "one-shot HSE06": -177.7}, {"member": "monoclinic (P2₁/c), (111)", "note": "It was cut through a plane of cations, which left at least one face grooved or stepped, with its outer plane only partly filled. Its layers here are equal groups of cations in order of their heights as cut, and one may span two planes. It lies on another cut of the crystal than the one that breaks the fewest bonds, on which it ended higher or left its phase. Like films may lie on either cut, and a difference between them can be mainly due to that. The bare film that its change counts from lies on another cut of the crystal, so that change includes rearranging the film from one cut to the other. Its cut leaves two unlike faces.", "r²SCAN+rVV10": -153.4, "r²SCAN": -189.7, "PBEsol": -147.9, "LDA": -158.6, "one-shot HSE06": -168.6}, {"member": "polar orthorhombic (Pca2₁), (111)", "note": "Its faces have over 11 μC/cm² of uncancelled charge.", "r²SCAN+rVV10": -99.2, "r²SCAN": -117.1, "PBEsol": -73.8, "LDA": -105.8, "one-shot HSE06": -81.9}, {"member": "tetragonal (P4₂/nmc), (101)", "note": "A film that we count as having left this phase is 0.23 J/m² lower in r²SCAN+rVV10. Any faces with which it leaves its phase are passed over, so its faces needn't be those that it has at other thicknesses. It was cut through a plane of cations, which left at least one face grooved or stepped, with its outer plane only partly filled. Its layers here are equal groups of cations in order of their heights as cut, and one may span two planes. It lies on another cut of the crystal than the one that breaks the fewest bonds, on which it ended higher or left its phase. Like films may lie on either cut, and a difference between them can be mainly due to that. The bare film that its change counts from lies on another cut of the crystal, so that change includes rearranging the film from one cut to the other.", "r²SCAN+rVV10": -52.8, "r²SCAN": -67.7, "PBEsol": -39.5, "LDA": -79.2, "one-shot HSE06": -39.5}], "agreement": {"margin": 3.0, "all methods": {"on_each_member's_sign": {"agree": 4, "disagree": 0}, "on_each_pair's_order": {"agree": 6, "disagree": 0}}, "r²SCAN against r²SCAN+rVV10": {"on_each_member's_sign": {"agree": 4, "disagree": 0}, "on_each_pair's_order": {"agree": 6, "disagree": 0}, "mean_difference": -24.1, "mean_absolute_difference_as_percent_of_the_mean_size": 19.9, "mean_absolute_difference_in_changes_between_members_as_percent_of_their_mean_size": 17.0}, "PBEsol against r²SCAN+rVV10": {"on_each_member's_sign": {"agree": 4, "disagree": 0}, "on_each_pair's_order": {"agree": 6, "disagree": 0}, "mean_difference": 14.0, "mean_absolute_difference_as_percent_of_the_mean_size": 11.5, "mean_absolute_difference_in_changes_between_members_as_percent_of_their_mean_size": 14.1}, "LDA against r²SCAN+rVV10": {"on_each_member's_sign": {"agree": 4, "disagree": 0}, "on_each_pair's_order": {"agree": 6, "disagree": 0}, "mean_difference": -12.0, "mean_absolute_difference_as_percent_of_the_mean_size": 9.9, "mean_absolute_difference_in_changes_between_members_as_percent_of_their_mean_size": 15.4}, "one-shot HSE06 against r²SCAN+rVV10": {"on_each_member's_sign": {"agree": 4, "disagree": 0}, "on_each_pair's_order": {"agree": 6, "disagree": 0}, "mean_difference": 4.33, "mean_absolute_difference_as_percent_of_the_mean_size": 9.8, "mean_absolute_difference_in_changes_between_members_as_percent_of_their_mean_size": 25.1}}}, {"quantity": "the film's gap, in eV", "methods_and_checks": ["Single points, in VASP unless another code is named, on r²SCAN+rVV10 structures that the learned potential PET-MAD searched, at 0 K with static nuclei. One-shot HSE06 is HSE06's energy and levels on r²SCAN+rVV10's orbitals, without self-consistency. The crystals' ionisation energies in HSE06, one-shot or self-consistent, against 9 from photoemission on oxides and GaN: 7% off on average (our mark is 10%), and 3 are too large in size; the changes between them are 71% off (mark 50%), and 24 of 27 go the right way. This missed our marks. A search with twice the effort, from another seed, found a lower form, by over 0.02 J/m², in 3 of 34 films with an ending or moved ions that keep their phase. The largest gain was 0.09 J/m², or 8% of their mean surface energy. The records give the forms so found, but a film with no such start may have missed as much. One-shot gaps are wider than self-consistent ones by 10% in TiO2, 32% in CeO2, and within 5% of them in our other compounds that had both."], "members": [{"member": "monoclinic (P2₁/c), (-111)", "note": "It lies on another cut of the crystal than the one that breaks the fewest bonds, on which it ended higher or left its phase. Its cut leaves part of a rumpled layer on each face, so each of its layers here joins parts of two. Like films may lie on either cut, and a difference between them can be mainly due to that. The bare film that its change counts from lies on another cut of the crystal, so that change includes rearranging the film from one cut to the other. Its cut leaves two unlike faces.", "r²SCAN+rVV10": 4.61, "one-shot HSE06": 5.81}, {"member": "monoclinic (P2₁/c), (111)", "note": "It was cut through a plane of cations, which left at least one face grooved or stepped, with its outer plane only partly filled. Its layers here are equal groups of cations in order of their heights as cut, and one may span two planes. It lies on another cut of the crystal than the one that breaks the fewest bonds, on which it ended higher or left its phase. Like films may lie on either cut, and a difference between them can be mainly due to that. The bare film that its change counts from lies on another cut of the crystal, so that change includes rearranging the film from one cut to the other. Its cut leaves two unlike faces.", "r²SCAN+rVV10": 4.59, "one-shot HSE06": 5.8}, {"member": "polar orthorhombic (Pca2₁), (111)", "note": "Its faces have over 11 μC/cm² of uncancelled charge.", "r²SCAN+rVV10": 2.77, "one-shot HSE06": 4.06}, {"member": "tetragonal (P4₂/nmc), (101)", "note": "A film that we count as having left this phase is 0.23 J/m² lower in r²SCAN+rVV10. Any faces with which it leaves its phase are passed over, so its faces needn't be those that it has at other thicknesses. It was cut through a plane of cations, which left at least one face grooved or stepped, with its outer plane only partly filled. Its layers here are equal groups of cations in order of their heights as cut, and one may span two planes. It lies on another cut of the crystal than the one that breaks the fewest bonds, on which it ended higher or left its phase. Like films may lie on either cut, and a difference between them can be mainly due to that. The bare film that its change counts from lies on another cut of the crystal, so that change includes rearranging the film from one cut to the other.", "r²SCAN+rVV10": 5.23, "one-shot HSE06": 6.42}], "agreement": {"margin": 0.05, "one-shot HSE06 against r²SCAN+rVV10": {"on_each_member's_sign": {"agree": 4, "disagree": 0}, "on_each_pair's_order": {"agree": 5, "disagree": 0, "too_close_to_tell": 1}, "mean_difference": 1.22, "mean_absolute_difference_as_percent_of_the_mean_size": 28.4, "mean_absolute_difference_in_changes_between_members_as_percent_of_their_mean_size": 4.2}}}, {"quantity": "the crystal's ionisation energy through the film's faces, as their mean, in eV", "methods_and_checks": ["Single points, in VASP unless another code is named, on r²SCAN+rVV10 structures that the learned potential PET-MAD searched, at 0 K with static nuclei. One-shot HSE06 is HSE06's energy and levels on r²SCAN+rVV10's orbitals, without self-consistency. The crystals' ionisation energies in HSE06, one-shot or self-consistent, against 9 from photoemission on oxides and GaN: 7% off on average (our mark is 10%), and 3 are too large in size; the changes between them are 71% off (mark 50%), and 24 of 27 go the right way. This missed our marks. A search with twice the effort, from another seed, found a lower form, by over 0.02 J/m², in 3 of 34 films with an ending or moved ions that keep their phase. The largest gain was 0.09 J/m², or 8% of their mean surface energy. The records give the forms so found, but a film with no such start may have missed as much. One-shot gaps are wider than self-consistent ones by 10% in TiO2, 32% in CeO2, and within 5% of them in our other compounds that had both."], "members": [{"member": "monoclinic (P2₁/c), (-111)", "note": "It lies on another cut of the crystal than the one that breaks the fewest bonds, on which it ended higher or left its phase. Its cut leaves part of a rumpled layer on each face, so each of its layers here joins parts of two. Like films may lie on either cut, and a difference between them can be mainly due to that. The bare film that its change counts from lies on another cut of the crystal, so that change includes rearranging the film from one cut to the other. Its cut leaves two unlike faces.", "r²SCAN+rVV10": 10.02, "one-shot HSE06": 10.75}, {"member": "monoclinic (P2₁/c), (111)", "note": "It was cut through a plane of cations, which left at least one face grooved or stepped, with its outer plane only partly filled. Its layers here are equal groups of cations in order of their heights as cut, and one may span two planes. It lies on another cut of the crystal than the one that breaks the fewest bonds, on which it ended higher or left its phase. Like films may lie on either cut, and a difference between them can be mainly due to that. The bare film that its change counts from lies on another cut of the crystal, so that change includes rearranging the film from one cut to the other. Its cut leaves two unlike faces.", "r²SCAN+rVV10": 9.13, "one-shot HSE06": 9.86}, {"member": "polar orthorhombic (Pca2₁), (111)", "note": "Its faces have over 11 μC/cm² of uncancelled charge."}, {"member": "tetragonal (P4₂/nmc), (101)", "note": "A film that we count as having left this phase is 0.23 J/m² lower in r²SCAN+rVV10. Any faces with which it leaves its phase are passed over, so its faces needn't be those that it has at other thicknesses. It was cut through a plane of cations, which left at least one face grooved or stepped, with its outer plane only partly filled. Its layers here are equal groups of cations in order of their heights as cut, and one may span two planes. It lies on another cut of the crystal than the one that breaks the fewest bonds, on which it ended higher or left its phase. Like films may lie on either cut, and a difference between them can be mainly due to that. The bare film that its change counts from lies on another cut of the crystal, so that change includes rearranging the film from one cut to the other.", "r²SCAN+rVV10": 9.09, "one-shot HSE06": 9.8}], "agreement": {"margin": 0.05, "one-shot HSE06 against r²SCAN+rVV10": {"on_each_member's_sign": {"agree": 3, "disagree": 0}, "on_each_pair's_order": {"agree": 2, "disagree": 0, "too_close_to_tell": 1}, "mean_difference": 0.723, "mean_absolute_difference_as_percent_of_the_mean_size": 7.7, "mean_absolute_difference_in_changes_between_members_as_percent_of_their_mean_size": 2.2}}}, {"quantity": "the energy of the change from the bare film, against free HF and H2O at 0 K, in eV for each (O replaced by 2 F)", "methods_and_checks": ["Single points, in VASP unless another code is named, on r²SCAN+rVV10 structures that the learned potential PET-MAD searched, at 0 K with static nuclei. One-shot HSE06 is HSE06's energy and levels on r²SCAN+rVV10's orbitals, without self-consistency. It hasn't been checked against measurements. A search with twice the effort, from another seed, found a lower form, by over 0.02 J/m², in 3 of 34 films with an ending or moved ions that keep their phase. The largest gain was 0.09 J/m², or 8% of their mean surface energy. The records give the forms so found, but a film with no such start may have missed as much."], "members": [{"member": "monoclinic (P2₁/c), (-111)", "note": "It lies on another cut of the crystal than the one that breaks the fewest bonds, on which it ended higher or left its phase. Its cut leaves part of a rumpled layer on each face, so each of its layers here joins parts of two. Like films may lie on either cut, and a difference between them can be mainly due to that. The bare film that its change counts from lies on another cut of the crystal, so that change includes rearranging the film from one cut to the other. Its cut leaves two unlike faces.", "r²SCAN+rVV10": -1.741, "r²SCAN": -1.685, "PBEsol": -1.471, "LDA": -1.706, "one-shot HSE06": -1.478}, {"member": "monoclinic (P2₁/c), (111)", "note": "It was cut through a plane of cations, which left at least one face grooved or stepped, with its outer plane only partly filled. Its layers here are equal groups of cations in order of their heights as cut, and one may span two planes. It lies on another cut of the crystal than the one that breaks the fewest bonds, on which it ended higher or left its phase. Like films may lie on either cut, and a difference between them can be mainly due to that. The bare film that its change counts from lies on another cut of the crystal, so that change includes rearranging the film from one cut to the other. Its cut leaves two unlike faces.", "r²SCAN+rVV10": -1.926, "r²SCAN": -1.885, "PBEsol": -1.654, "LDA": -1.882, "one-shot HSE06": -1.698}, {"member": "polar orthorhombic (Pca2₁), (111)", "note": "Its faces have over 11 μC/cm² of uncancelled charge.", "r²SCAN+rVV10": -1.894, "r²SCAN": -1.843, "PBEsol": -1.609, "LDA": -1.869, "one-shot HSE06": -1.634}, {"member": "tetragonal (P4₂/nmc), (101)", "note": "A film that we count as having left this phase is 0.23 J/m² lower in r²SCAN+rVV10. Any faces with which it leaves its phase are passed over, so its faces needn't be those that it has at other thicknesses. It was cut through a plane of cations, which left at least one face grooved or stepped, with its outer plane only partly filled. Its layers here are equal groups of cations in order of their heights as cut, and one may span two planes. It lies on another cut of the crystal than the one that breaks the fewest bonds, on which it ended higher or left its phase. Like films may lie on either cut, and a difference between them can be mainly due to that. The bare film that its change counts from lies on another cut of the crystal, so that change includes rearranging the film from one cut to the other.", "r²SCAN+rVV10": -1.809, "r²SCAN": -1.78, "PBEsol": -1.563, "LDA": -1.802, "one-shot HSE06": -1.618}], "agreement": {"margin": 0.03, "all methods": {"on_each_member's_sign": {"agree": 4, "disagree": 0}, "on_each_pair's_order": {"agree": 4, "disagree": 0, "too_close_to_tell": 2}}, "r²SCAN against r²SCAN+rVV10": {"on_each_member's_sign": {"agree": 4, "disagree": 0}, "on_each_pair's_order": {"agree": 6, "disagree": 0}, "mean_difference": 0.0442, "mean_absolute_difference_as_percent_of_the_mean_size": 2.4, "mean_absolute_difference_in_changes_between_members_as_percent_of_their_mean_size": 14.2}, "PBEsol against r²SCAN+rVV10": {"on_each_member's_sign": {"agree": 4, "disagree": 0}, "on_each_pair's_order": {"agree": 6, "disagree": 0}, "mean_difference": 0.268, "mean_absolute_difference_as_percent_of_the_mean_size": 14.6, "mean_absolute_difference_in_changes_between_members_as_percent_of_their_mean_size": 18.6}, "LDA against r²SCAN+rVV10": {"on_each_member's_sign": {"agree": 4, "disagree": 0}, "on_each_pair's_order": {"agree": 5, "disagree": 0, "too_close_to_tell": 1}, "mean_difference": 0.0277, "mean_absolute_difference_as_percent_of_the_mean_size": 1.5, "mean_absolute_difference_in_changes_between_members_as_percent_of_their_mean_size": 18.9}, "one-shot HSE06 against r²SCAN+rVV10": {"on_each_member's_sign": {"agree": 4, "disagree": 0}, "on_each_pair's_order": {"agree": 5, "disagree": 0, "too_close_to_tell": 1}, "mean_difference": 0.235, "mean_absolute_difference_as_percent_of_the_mean_size": 12.8, "mean_absolute_difference_in_changes_between_members_as_percent_of_their_mean_size": 38.8}}}, {"quantity": "the mean surface stress, in N/m", "methods_and_checks": ["Single points, in VASP unless another code is named, on r²SCAN+rVV10 structures that the learned potential PET-MAD searched, at 0 K with static nuclei. One-shot HSE06 is HSE06's energy and levels on r²SCAN+rVV10's orbitals, without self-consistency. It hasn't been checked against measurements. A search with twice the effort, from another seed, found a lower form, by over 0.02 J/m², in 3 of 34 films with an ending or moved ions that keep their phase. The largest gain was 0.09 J/m², or 8% of their mean surface energy. The records give the forms so found, but a film with no such start may have missed as much."], "members": [{"member": "monoclinic (P2₁/c), (-111)", "note": "It lies on another cut of the crystal than the one that breaks the fewest bonds, on which it ended higher or left its phase. Its cut leaves part of a rumpled layer on each face, so each of its layers here joins parts of two. Like films may lie on either cut, and a difference between them can be mainly due to that. The bare film that its change counts from lies on another cut of the crystal, so that change includes rearranging the film from one cut to the other. Its cut leaves two unlike faces.", "r²SCAN+rVV10": 0.08}, {"member": "monoclinic (P2₁/c), (111)", "note": "It was cut through a plane of cations, which left at least one face grooved or stepped, with its outer plane only partly filled. Its layers here are equal groups of cations in order of their heights as cut, and one may span two planes. It lies on another cut of the crystal than the one that breaks the fewest bonds, on which it ended higher or left its phase. Like films may lie on either cut, and a difference between them can be mainly due to that. The bare film that its change counts from lies on another cut of the crystal, so that change includes rearranging the film from one cut to the other. Its cut leaves two unlike faces.", "r²SCAN+rVV10": 1.44}, {"member": "polar orthorhombic (Pca2₁), (111)", "note": "Its faces have over 11 μC/cm² of uncancelled charge."}, {"member": "tetragonal (P4₂/nmc), (101)", "note": "A film that we count as having left this phase is 0.23 J/m² lower in r²SCAN+rVV10. Any faces with which it leaves its phase are passed over, so its faces needn't be those that it has at other thicknesses. It was cut through a plane of cations, which left at least one face grooved or stepped, with its outer plane only partly filled. Its layers here are equal groups of cations in order of their heights as cut, and one may span two planes. It lies on another cut of the crystal than the one that breaks the fewest bonds, on which it ended higher or left its phase. Like films may lie on either cut, and a difference between them can be mainly due to that. The bare film that its change counts from lies on another cut of the crystal, so that change includes rearranging the film from one cut to the other.", "r²SCAN+rVV10": -2.0}]}]}